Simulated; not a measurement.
{"formula": "Cr3Ga", "space_group": "Pm-3n", "property": "optical response and colour of a metal", "method": {"name": "r²SCAN", "program": "dft", "known_error": "In our tests on 21 metals, its reflectance near 633 nm missed the measured one by 4 percentage points in the median, but by 19 to 28 in copper, TiN and AuAl₂, and in an earlier test by 38 in VN."}, "notes": ["The spectrum is that of independent particles, without local fields or spin–orbit coupling. The free electrons' damping isn't calculated, but taken as 0.1 eV. The transitions between bands are smeared by 0.1 eV, and their lifetimes, which would smooth peaks and dips, are left out.", "A reflectance is a flat surface's at normal incidence, and the colour is that of its mirror reflection in daylight. They and ε are means over polarisations. The film is free-standing and has that mean ε, and the sunlight is AM1.5G. The sphere is far smaller than the wavelength, and a value for a range is a mean over photon energy.", "These are the figures of the magnetic order that is given, and can change much with that order. The plasma energy and colour can be far off if the moments are false. Its magnetic order, with its orbitals, has less symmetry than the structure, and so adds to any difference between polarisations. Domains, or warmth, would average that part out.", "The lowest plasmon is taken as the first energy at which ε₁ rises through zero with an ε₂ under 2, or under 5 if that zero is sharp. The strongest peak of energy loss can lie far higher. Over 8 eV ε₁ often grazes zero, so the plasmon can be many eV wide, and another zero could have counted. Its energy hasn't been tested against measurement.", "The remaining notes are on the crystal's structure and ground state.", "r²SCAN puts the magnetic metals Cr, Fe and Co too low in energy beside many of their compounds, so one that has been made can seem unstable, most of all where that element is among its competing phases.", "r²SCAN can give a metal moments that are too large, or that the real one lacks, and can choose the wrong order.", "r²SCAN's large moments on Cr made several metals' volumes over 5% too large in our tests."], "caution": "The crystal's structure or ground state is in some doubt; see the notes after the results.", "structure": {"cell": {"a": 4.859}, "sites": [["Cr", "6c", 0.25, 0, 0.5], ["Ga", "2a", 0, 0, 0]], "relaxed_in": "r²SCAN", "starting_structure": "a measured one from the Crystallography Open Database"}, "values": {"unscreened_plasma_energy_of_free_electrons_eV": 2.03, "polarisation_of_plasmon_and_onset": "in the direction in which the crystal conducts best", "lowest_plasmon_eV": 17.8, "interband_onset_eV": null, "reflectance_percent": {"450 nm": 49, "550 nm": 49, "633 nm": 47, "650 nm": 47}, "permittivity_at_633_nm": {"ε1": 9.9, "ε2": 18}, "interband_ε2": {"0.5 eV": 42, "0.75 eV": 39, "1 eV": 24, "1.25 eV": 17, "1.5 eV": 19, "2 eV": 18, "3 eV": 18, "5 eV": 11}, "colour_CIELAB": {"L*": 75, "a*": -2, "b*": -1, "C*": 2}, "sunlight_absorbed_by_an_opaque_piece_percent": 50, "daylight_through_a_10_nm_film_percent": 23, "width_of_hyperbolic_range_eV": null, "absorption_of_a_small_sphere_in_water_um2_per_um3": {"400 to 700 nm": 11, "700 to 1350 nm": 4.7}, "mean_interband_ε2_from_800_to_2500_nm": 28}, "ground_state": {"method": "r²SCAN", "program": "dft", "energy_above_hull_meV_per_atom": 66, "magnetic_order": "antiferromagnetic"}, "notes_on_the_results": {"notes": ["The free electrons' plasma energy is 2.03 eV (2.2 at 45° from b, 2.2 at 35° from a and 1.8 at 55° from b). The plasmon is given for light polarised in the direction in which the crystal conducts best. That polarisation's ε₁ first rises through zero at 0.23 eV, but with an ε₂ of 51 that is too damped to count as a plasmon. The lowest zero that is sharp, or has little loss, is the plasmon at 17.80 eV.", "Up to 8 eV, the mean ε₂ of the transitions between bands has a local peak of 47 at 0.6 eV. For light polarised in the direction in which the crystal conducts best, the ε₂ of the transitions between bands is already over 1 at 0.3 eV, the lowest energy that is looked at, so no onset is given. A clear window, in which it stays under 1 just above the plasmon, is looked for only where the plasmon lies under 5 eV.", "At 633 nm, depending on the polarisation, the reflectance runs from 44 to 48%, a contrast of 4 points.", "The absorption of a small sphere of it in water has no strong, clear peak between 0.5 and 5 eV, but rises to 50 μm² per μm³ by 5 eV. The sphere's plasmon needs ε₁ near −3.5 and a small ε₂.", "From 3.68 eV to 4.04 eV, ε₁ is negative for one polarisation and positive for another, and that is the widest of several such stretches. But to count as hyperbolic it has to be larger in size than ε₂ in both, and no such range is 0.05 eV wide. Within that stretch it comes nearest at 3.88 eV, where ε is −1.2 + 15i at 36° from c and 0.93 + 16i at 55° from a.", "The order of its spins splits polarisations that the structure makes alike, so its contrast between polarisations and any hyperbolic range may owe something to that order, and aren't given as values.", "The remaining notes are on the crystal's structure and ground state.", "Its volume ends 14% larger than in the measured structure from which it began, which is beyond the usual error.", "In its magnetic order, a distortion strains the crystal by up to 0.2% and shifts atoms by up to 0.09 Å, which is averaged out in the structure that is given."]}, "run_times": {"this_property": ["r²SCAN single point with independent-particle optics (8 atoms, 686 k-points, 66 empty bands, spin-polarised): 33 min on 16 vCPUs (AMD EPYC)."]}}